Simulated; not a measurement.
{"subject": "A step of wet etching: the Si–C bond of Si(OH)₃–C(SiH₃)₃, attacked in water by F⁻, with 3 further water molecules", "context": "The cluster is a free molecule that stands for one site of SiC or SiCO, with no lattice to hold it. The etchant is met in ammonium fluoride and buffered HF. Clusters and etchants are crossed systematically, so this needn't be a workable etch, and one step's rate isn't a film's etch rate.", "cluster_smiles": "O[Si:1](O)(O)[C:2]([SiH3])([SiH3])[SiH3]", "etchant_smiles": "[F-:3]", "numbered_atoms": "1 is the centre, 2 leaves it, and 3 or an atom like it attacks. Protons on N, O, S and halogens are free to move, so the names are of the starting forms.", "total_charge": -1, "method": {"search": "A learned potential (OrbMol-v2), with a correction for the solvent that we fitted to DFT, searched at random for the complexes, intermediates and saddles, with protons passing directly or by way of the other molecules. It kept only paths on which the named etchant breaks the named bond, though a water may bind the centre too, and which leave the cluster's other bonds whole. So an attack by another of the molecules, on another bond or on a capping group may be faster. Most of that search ran on a quicker network that we taught to copy the potential, which then refined the lowest. All structures are closed shells, so no path by way of radicals, or of the solid's own electrons and holes, was searched.", "structures_and_vibrations": "B3LYP-D4 in PySCF, in a C-PCM continuum of water with SMD's radii (but at least 2 Å for metals), then converged the lowest candidates, followed each saddle downhill to both its ends by relaxations in short steps, and gave the vibrations, by differences of its forces. Its basis is def2-SVP on H to F, and def2-TZVP on heavier atoms without the main groups' f functions, with diffuse functions on N, chalcogens and halogens. Every structure, vibration and energy here is from DFT or beyond. ", "energies": "Final energies are single points by PySCF, in the def2-TZVPD basis with density fitting, in SMD's continuum of water at 25 °C, with SMD18's radii for Br and I and at least 2 Å for each metal. Elements past Kr have def2's scalar-relativistic core potentials, and there is no other relativity, no spin–orbit coupling and no counterpoise correction. The second continuum is C-PCM, with 1.2 times the van der Waals radii (1.32 Å for H, and at least 2.4 Å for metals) and no surface tensions. The values in a vacuum are on the same structures. There most ions with two or more negative charges don't bind their last electrons, which only the basis holds in. CCSD(T) is a composite estimate of its basis limit in a vacuum, with ωB97M-V's solvation energy added: Hartree–Fock in quadruple zeta, MP2's correlation extrapolated from triple and quadruple zeta (both by PySCF), and Psi4's DLPNO-CCSD(T) less its local MP2 in triple zeta, with its normal cut-offs, but for a tight one on pairs and looser ones on triples. The bases are jun-cc-pV(n+d)Z for H, B to F and Al to Cl, cc-pwCVnZ for the d block, and aug-cc-pwCVnZ less its highest diffuse shell for the heavier p block, with core potentials from Cu on. The d block's outer cores and the heavier p block's d shells are correlated, and other cores are frozen. On 14 small reactions of ours, the local approximation was 0.014 eV (0.6% of their mean size) from canonical CCSD(T) on average, and at most 0.04 eV (3%), and bound every complex a little too weakly.", "charges_and_bond_orders": "Charges, Wiberg's bond orders (both in intrinsic atomic orbitals) and frontier levels are ωB97M-V's in SMD. Atoms are numbered by their lines in that point's own structure, and angles are in degrees.", "free_energies": "A free energy adds to each method's energy the zero-point and thermal terms of a rigid rotor and harmonic oscillator, with Grimme's free-rotor entropy for soft modes, at 1 mol/L. Each state is the lowest arrangement that was found for it, with no symmetry number or entropy of conformers, so values are for one bond. Changes of conformer and of hydrogen bonds, the moves of protons away from an intermediate's centre or within the reactants' and products' complexes, and a metal's uptake of water are all taken to be fast.", "barriers_and_rates": "The barrier is the largest rise in free energy along the path, from the separate reactants, their complex, or any intermediate that is reached before that rise's top. B3LYP-D4, with estimated thermal terms, judges which minima off the path are so reached. But where such a minimum seemed deep enough to raise the barrier, and its way in lay within about 30 kJ/mol of that top, ωB97M-V at 25 °C settles it for all methods. Every method's barrier is along the path that is lowest by ωB97M-V, which needn't be its own lowest. Rates are Eyring's, with no tunnelling or recrossing. The continuum is that of pure water at 25 °C at every temperature, which is a rough stand-in for a hot or concentrated bath, and its own entropy is counted in the energy. Bringing molecules together costs a gas's entropy here, so a barrier from the separate reactants probably grows too fast with temperature, by roughly 15 kJ/mol in 100 K, and these rates give no reliable activation energy."}, "known_errors": "These calculations missed their check against measurements, in every method. On 31 measured rates of molecules in water, ωB97M-V's barriers are 13 kJ/mol (17%) off on average, which is over a hundredfold in rate. It orders 49 of 53 clearly different pairs of molecules' rates rightly, but its differences are about as far off as the measured ones are large. Against 19 etch rates of Si, Ge and their compounds, each taken as one site's barrier, it's 27 kJ/mol (30%) off, and orders only 16 of 21 clear pairs rightly, so it doesn't predict selectivities. Its 22 activation energies are 30 kJ/mol (51%) too low on average. No molecule tested an oxidation, fluoride's attack on Si, or any bond of Si or Ge but Si–O, and nothing tested HfO₂, ZrO₂, a low-k film or any III–V compound but AlN. In our own tests, three new searches in place of the one, with an earlier and less thorough way of following them up, moved 102 barriers by 4 kJ/mol (6%) on average, 13 of them by over 10, and by at most 26. Converging and vibrating the structures again in a triple-zeta basis on every atom moved 21 smaller cases' barriers by 1.2 kJ/mol (1.4%) on average, and by at most 4. The forces leave out the grid's response. Adding it, on a finer grid, moved 34 structures' free energies by 0.3 kJ/mol on average (0.4% of a typical barrier), and by at most 3.", "separate_reactants": {"about": "The zero of every level is the cluster alone at 1 mol/L, and the etchant together with its waters at 1 mol/L, each in the continuum.", "cluster": {"centre": "Si2", "centre's_charge": 1.84, "centre's_neighbours": [{"atoms": "Si2–C5", "group": "C(Si)(Si)(Si), which leaves", "length_ang": 1.853, "bond_order": 0.73, "charge": -1.47}, {"atoms": "Si2–O1", "group": "OH", "length_ang": 1.639, "bond_order": 0.76, "charge": -0.9, "hydrogen_bonds_accepted": 0, "angle_from_the_leaving_atom": 107}, {"atoms": "Si2–O3", "group": "OH", "length_ang": 1.646, "bond_order": 0.74, "charge": -0.9, "hydrogen_bonds_accepted": 0, "angle_from_the_leaving_atom": 112}, {"atoms": "Si2–O4", "group": "OH", "length_ang": 1.642, "bond_order": 0.75, "charge": -0.91, "hydrogen_bonds_accepted": 0, "angle_from_the_leaving_atom": 113}], "highest_filled_eV": -10.714, "lowest_empty_eV": 0.751}, "etchant_with_its_waters": {"molecules": "F⁻ + 3 H₂O", "highest_filled_eV": -11.043, "imaginary_modes_counted_as_real_per_cm": ["44i"]}}, "mechanism": "associative: the centre takes a new group, and the bond breaks afterwards", "lowest_path_found": [{"point": "the reactants' complex", "molecules": "Si₄CH₁₂O₃ + F⁻ + 3 H₂O", "free_energy_at_25_C_kJ_per_mol": {"ωB97M-V": 5.9, "PBE0-D3(BJ)": 2.1, "r²SCAN-D4": -3.8, "LC-ωPBE-D3(BJ)": 10.9, "ωB97M-V in C-PCM": -3.4}, "energy_without_thermal_terms_by_ωB97M-V_kJ_per_mol": -66.0, "centre": "Si2", "centre's_charge": 1.81, "centre's_neighbours": [{"atoms": "Si2–C5", "group": "C(Si)(Si)(Si), which leaves", "length_ang": 1.866, "bond_order": 0.71, "charge": -1.46}, {"atoms": "Si2–O1", "group": "OH", "length_ang": 1.636, "bond_order": 0.78, "charge": -0.95, "hydrogen_bonds_accepted": 0, "angle_from_the_leaving_atom": 108}, {"atoms": "Si2–O3", "group": "OH", "length_ang": 1.645, "bond_order": 0.75, "charge": -0.94, "hydrogen_bonds_accepted": 0, "angle_from_the_leaving_atom": 111}, {"atoms": "Si2–O4", "group": "OH", "length_ang": 1.639, "bond_order": 0.77, "charge": -0.93, "hydrogen_bonds_accepted": 0, "angle_from_the_leaving_atom": 107}], "imaginary_modes_counted_as_real_per_cm": ["10i"]}, {"point": "saddle 1", "what": "Between the two ends of its descents, Si2–F9 forms.", "unstable_mode_per_cm": "160i", "that_mode_mostly_changes": ["Si2–F9"], "free_energy_at_25_C_kJ_per_mol": {"ωB97M-V": 44.6, "PBE0-D3(BJ)": 53.4, "r²SCAN-D4": 45.0, "LC-ωPBE-D3(BJ)": 55.5, "ωB97M-V in C-PCM": 40.0}, "energy_without_thermal_terms_by_ωB97M-V_kJ_per_mol": -32.9, "centre": "Si2", "centre's_charge": 1.79, "centre's_neighbours": [{"atoms": "Si2–C5", "group": "C(Si)(Si)(Si), which leaves", "length_ang": 1.907, "bond_order": 0.67, "charge": -1.44}, {"atoms": "Si2–O1", "group": "OH", "length_ang": 1.663, "bond_order": 0.73, "charge": -0.91, "hydrogen_bonds_accepted": 0, "angle_from_the_leaving_atom": 99}, {"atoms": "Si2–O3", "group": "OH", "length_ang": 1.662, "bond_order": 0.73, "charge": -0.9, "hydrogen_bonds_accepted": 0, "angle_from_the_leaving_atom": 99}, {"atoms": "Si2–O4", "group": "OH", "length_ang": 1.674, "bond_order": 0.69, "charge": -0.87, "hydrogen_bonds_accepted": 1, "angle_from_the_leaving_atom": 99}, {"atoms": "Si2–F9", "group": "F", "length_ang": 2.153, "bond_order": 0.25, "charge": -0.69, "hydrogen_bonds_accepted": 1, "angle_from_the_leaving_atom": 180}]}, {"point": "intermediate 1", "what": "an adduct", "molecules": "Si₄CH₁₂O₃F⁻ + 3 H₂O", "free_energy_at_25_C_kJ_per_mol": {"ωB97M-V": 38.7, "PBE0-D3(BJ)": 45.3, "r²SCAN-D4": 36.4, "LC-ωPBE-D3(BJ)": 50.4, "ωB97M-V in C-PCM": 30.4}, "energy_without_thermal_terms_by_ωB97M-V_kJ_per_mol": -46.6, "centre": "Si2", "centre's_charge": 1.81, "centre's_neighbours": [{"atoms": "Si2–C5", "group": "C(Si)(Si)(Si), which leaves", "length_ang": 1.912, "bond_order": 0.67, "charge": -1.44}, {"atoms": "Si2–O1", "group": "OH", "length_ang": 1.7, "bond_order": 0.68, "charge": -0.88, "hydrogen_bonds_accepted": 1, "angle_from_the_leaving_atom": 118}, {"atoms": "Si2–O3", "group": "OH", "length_ang": 1.754, "bond_order": 0.55, "charge": -0.89, "hydrogen_bonds_accepted": 1, "angle_from_the_leaving_atom": 96}, {"atoms": "Si2–O4", "group": "OH", "length_ang": 1.692, "bond_order": 0.69, "charge": -0.87, "hydrogen_bonds_accepted": 1, "angle_from_the_leaving_atom": 118}, {"atoms": "Si2–F9", "group": "F", "length_ang": 1.782, "bond_order": 0.44, "charge": -0.65, "hydrogen_bonds_accepted": 0, "angle_from_the_leaving_atom": 91}]}, {"point": "saddle 2", "what": "Between the two ends of its descents, Si2–C5 breaks and H14 moves from O3 to C5.", "unstable_mode_per_cm": "119i", "that_mode_mostly_changes": ["Si2–C5"], "free_energy_at_25_C_kJ_per_mol": {"ωB97M-V": 77.0, "PBE0-D3(BJ)": 78.0, "r²SCAN-D4": 66.6, "LC-ωPBE-D3(BJ)": 97.7, "ωB97M-V in C-PCM": 66.2}, "energy_without_thermal_terms_by_ωB97M-V_kJ_per_mol": 13.2, "centre": "Si2", "centre's_charge": 1.95, "centre's_neighbours": [{"atoms": "Si2–C5", "group": "C(Si)(Si)(Si), which leaves", "length_ang": 2.883, "bond_order": 0.14, "charge": -1.52}, {"atoms": "Si2–O1", "group": "OH", "length_ang": 1.622, "bond_order": 0.78, "charge": -0.94, "hydrogen_bonds_accepted": 0, "angle_from_the_leaving_atom": 82}, {"atoms": "Si2–O3", "group": "OH", "length_ang": 1.651, "bond_order": 0.71, "charge": -0.86, "hydrogen_bonds_accepted": 1, "angle_from_the_leaving_atom": 80}, {"atoms": "Si2–O4", "group": "OH", "length_ang": 1.638, "bond_order": 0.76, "charge": -0.89, "hydrogen_bonds_accepted": 0, "angle_from_the_leaving_atom": 81}, {"atoms": "Si2–F9", "group": "F", "length_ang": 1.641, "bond_order": 0.57, "charge": -0.61, "hydrogen_bonds_accepted": 0, "angle_from_the_leaving_atom": 175}], "other_imaginary_modes_counted_as_real_per_cm": ["8i"]}, {"point": "the products' complex", "molecules": "SiH₂O₃F⁻ + Si₃CH₁₀ + 3 H₂O", "free_energy_at_25_C_kJ_per_mol": {"ωB97M-V": -45.7, "PBE0-D3(BJ)": -42.9, "r²SCAN-D4": -55.6, "LC-ωPBE-D3(BJ)": -33.1, "ωB97M-V in C-PCM": -44.7}, "energy_without_thermal_terms_by_ωB97M-V_kJ_per_mol": -112.1, "centre": "Si2", "centre's_charge": 1.92, "centre's_neighbours": [{"atoms": "Si2–C5", "group": "CH(Si)(Si)(Si), which leaves", "length_ang": 3.892, "bond_order": 0, "charge": -1.25}, {"atoms": "Si2–O1", "group": "OH", "length_ang": 1.64, "bond_order": 0.74, "charge": -0.95, "hydrogen_bonds_accepted": 0}, {"atoms": "Si2–O3", "group": "O", "length_ang": 1.575, "bond_order": 0.99, "charge": -1.08, "hydrogen_bonds_accepted": 2}, {"atoms": "Si2–O4", "group": "OH", "length_ang": 1.653, "bond_order": 0.71, "charge": -0.92, "hydrogen_bonds_accepted": 0}, {"atoms": "Si2–F9", "group": "F", "length_ang": 1.634, "bond_order": 0.58, "charge": -0.61, "hydrogen_bonds_accepted": 0}]}], "barrier": {"at_25_C_kJ_per_mol": {"ωB97M-V": 77.0, "PBE0-D3(BJ)": 78.0, "r²SCAN-D4": 70.4, "LC-ωPBE-D3(BJ)": 97.7, "ωB97M-V in C-PCM": 69.5}, "range_over_the_methods_kJ_per_mol": 28.2, "that_range_as_percent_of_ωB97M-V's_barrier": 37, "by_ωB97M-V_it_runs": "from the separate reactants to saddle 2", "its_parts_by_ωB97M-V_kJ_per_mol": {"energy_in_a_vacuum": -92.1, "the_continuum": 105.3, "zero_point_energy": 8.5, "thermal_enthalpy": -1.9, "minus_T_times_entropy": 57.2}, "the_same_rise_by_the_structures'_B3LYP-D4_kJ_per_mol": 93.8}, "rates": [{"celsius": 25, "barrier_by_ωB97M-V_kJ_per_mol": 77.0, "log10_of_the_rate_per_second_with_1_mol_per_L_of_etchant": {"ωB97M-V": -0.7, "PBE0-D3(BJ)": -0.9, "r²SCAN-D4": 0.5, "LC-ωPBE-D3(BJ)": -4.3, "ωB97M-V in C-PCM": 0.6}, "log10_of_the_dilute_rate_constant_from_the_separate_reactants_by_ωB97M-V_L_per_mol_s": -0.7}, {"celsius": 80, "barrier_by_ωB97M-V_kJ_per_mol": 87.7, "log10_of_the_rate_per_second_with_1_mol_per_L_of_etchant": {"ωB97M-V": -0.1, "PBE0-D3(BJ)": -0.2, "r²SCAN-D4": 1.4, "LC-ωPBE-D3(BJ)": -3.2, "ωB97M-V in C-PCM": 1.5}}], "another_path": {"mechanism": "associative: the centre takes a new group, and the bond breaks afterwards", "points": ["the reactants' complex", "saddle 1", "intermediate 1", {"point": "saddle 3", "what": "Between the two ends of its descents, Si2–C5 breaks.", "unstable_mode_per_cm": "78i", "that_mode_mostly_changes": ["Si2–C5"], "free_energy_at_25_C_kJ_per_mol": {"ωB97M-V": 79.1, "PBE0-D3(BJ)": 78.5, "r²SCAN-D4": 69.6, "LC-ωPBE-D3(BJ)": 98.0, "ωB97M-V in C-PCM": 71.4}, "energy_without_thermal_terms_by_ωB97M-V_kJ_per_mol": 13.1, "centre": "Si2", "centre's_charge": 1.96, "centre's_neighbours": [{"atoms": "Si2–C5", "group": "C(Si)(Si)(Si), which leaves", "length_ang": 2.983, "bond_order": 0.11, "charge": -1.53}, {"atoms": "Si2–O1", "group": "OH", "length_ang": 1.629, "bond_order": 0.78, "charge": -0.89, "hydrogen_bonds_accepted": 0, "angle_from_the_leaving_atom": 81}, {"atoms": "Si2–O3", "group": "OH", "length_ang": 1.638, "bond_order": 0.74, "charge": -0.86, "hydrogen_bonds_accepted": 1, "angle_from_the_leaving_atom": 81}, {"atoms": "Si2–O4", "group": "OH", "length_ang": 1.639, "bond_order": 0.73, "charge": -0.87, "hydrogen_bonds_accepted": 1, "angle_from_the_leaving_atom": 81}, {"atoms": "Si2–F9", "group": "F", "length_ang": 1.623, "bond_order": 0.59, "charge": -0.6, "hydrogen_bonds_accepted": 0, "angle_from_the_leaving_atom": 179}]}, {"point": "intermediate 2", "what": "an intermediate with the bond broken and a new group on the centre", "molecules": "SiH₃O₃F + Si₃CH₉⁻ + 3 H₂O", "free_energy_at_25_C_kJ_per_mol": {"ωB97M-V": 50.8, "PBE0-D3(BJ)": 41.0, "r²SCAN-D4": 29.4, "LC-ωPBE-D3(BJ)": 69.0, "ωB97M-V in C-PCM": 39.5}, "energy_without_thermal_terms_by_ωB97M-V_kJ_per_mol": -13.9, "centre": "Si2", "centre's_charge": 1.99, "centre's_neighbours": [{"atoms": "Si2–C5", "group": "C(Si)(Si)(Si), which leaves", "length_ang": 5.221, "bond_order": 0, "charge": -1.51}, {"atoms": "Si2–O1", "group": "OH", "length_ang": 1.616, "bond_order": 0.79, "charge": -0.95, "hydrogen_bonds_accepted": 0, "angle_from_the_leaving_atom": 131}, {"atoms": "Si2–O3", "group": "OH", "length_ang": 1.616, "bond_order": 0.8, "charge": -0.95, "hydrogen_bonds_accepted": 0, "angle_from_the_leaving_atom": 50}, {"atoms": "Si2–O4", "group": "OH", "length_ang": 1.633, "bond_order": 0.75, "charge": -0.91, "hydrogen_bonds_accepted": 0, "angle_from_the_leaving_atom": 63}, {"atoms": "Si2–F9", "group": "F", "length_ang": 1.613, "bond_order": 0.61, "charge": -0.6, "hydrogen_bonds_accepted": 0, "angle_from_the_leaving_atom": 124}]}, {"point": "saddle 4", "what": "Between the two ends of its descents, H28 moves from O11 to C5.", "unstable_mode_per_cm": "1007i", "that_mode_mostly_changes": ["C5–H28", "O11–H28"], "free_energy_at_25_C_kJ_per_mol": {"ωB97M-V": 53.0, "PBE0-D3(BJ)": 38.7, "r²SCAN-D4": 24.1, "LC-ωPBE-D3(BJ)": 67.3, "ωB97M-V in C-PCM": 42.5}, "energy_without_thermal_terms_by_ωB97M-V_kJ_per_mol": -5.2, "centre": "Si2", "centre's_charge": 1.99, "centre's_neighbours": [{"atoms": "Si2–C5", "group": "C(Si)(Si)(Si), which leaves", "length_ang": 5.266, "bond_order": 0, "charge": -1.46}, {"atoms": "Si2–O1", "group": "OH", "length_ang": 1.617, "bond_order": 0.79, "charge": -0.95, "hydrogen_bonds_accepted": 0, "angle_from_the_leaving_atom": 96}, {"atoms": "Si2–O3", "group": "OH", "length_ang": 1.615, "bond_order": 0.8, "charge": -0.95, "hydrogen_bonds_accepted": 0, "angle_from_the_leaving_atom": 79}, {"atoms": "Si2–O4", "group": "OH", "length_ang": 1.634, "bond_order": 0.75, "charge": -0.92, "hydrogen_bonds_accepted": 0, "angle_from_the_leaving_atom": 49}, {"atoms": "Si2–F9", "group": "F", "length_ang": 1.614, "bond_order": 0.61, "charge": -0.6, "hydrogen_bonds_accepted": 0, "angle_from_the_leaving_atom": 154}], "other_changing_bonds": [{"atoms": "C5–H28", "length_ang": 1.498, "bond_order": 0.35}, {"atoms": "O11–H28", "length_ang": 1.17, "bond_order": 0.48}]}, "the products' complex"], "barrier_at_25_C_kJ_per_mol": {"ωB97M-V": 79.1, "PBE0-D3(BJ)": 78.5, "r²SCAN-D4": 73.4, "LC-ωPBE-D3(BJ)": 98.0, "ωB97M-V in C-PCM": 74.8}}, "net_reaction": {"about": "That bond's reaction with the neutral reagent, between separate molecules in the continuum with no explicit water, each at 1 mol/L but for water, which is pure. Against eight measured equilibria, ωB97M-V's net reactions are 28 kJ/mol (109%) too favourable for the four in which HF replaces a borate's OH, and 6 (47%) off on average for the rest. Against the NBS tables (Wagman et al., J. Phys. Chem. Ref. Data 11, Suppl. 2, 1982), ωB97M-V in SMD hydrates a lone HF 14 kJ/mol (43%) too weakly, and a water 4 kJ/mol (16%) too strongly, which by itself makes the side with HF too high.", "smiles": "F + O[Si](O)(O)C([SiH3])([SiH3])[SiH3] >> O[Si](O)(O)F + [SiH3]C([SiH3])[SiH3]", "free_energy_at_25_C_kJ_per_mol": {"ωB97M-V": -120.9, "PBE0-D3(BJ)": -114.3, "r²SCAN-D4": -128.4, "LC-ωPBE-D3(BJ)": -109.3, "CCSD(T)": -124.5, "ωB97M-V in C-PCM": -121.2}, "energy_without_thermal_terms_by_ωB97M-V_kJ_per_mol": -103.5}, "starts_in_the_search": 8539, "series": ["Si(OH)₃ bound to a bridging C, in which what changes is the group that leaves", "Si(OH)₃–C(SiH₃)₃ with each etchant"], "structures_ang": {"the separate cluster": ["O 1.341 -2.068 0.549", "Si 0.714 -1.128 -0.639", "O -0.301 -1.959 -1.632", "O 1.968 -0.658 -1.590", "C -0.135 0.292 0.194", "Si -1.154 -0.308 1.666", "Si 1.130 1.556 0.805", "Si -1.292 1.155 -1.026", "H 1.812 -2.882 0.313", "H -1.130 -2.315 -1.277", "H 1.786 -0.210 -2.430", "H -1.830 -1.589 1.341", "H -2.193 0.704 1.991", "H -0.293 -0.500 2.860", "H 1.585 2.416 -0.316", "H 2.306 0.883 1.409", "H 0.499 2.422 1.835", "H -2.561 0.399 -1.166", "H -1.604 2.519 -0.529", "H -0.648 1.272 -2.358"], "the reactants' complex": ["O -1.388 -0.283 0.429", "Si 0.235 -0.196 0.246", "O 0.643 -0.357 -1.340", "O 1.018 -1.364 1.088", "C 0.820 1.437 0.932", "Si 2.505 1.881 0.220", "Si -0.402 2.789 0.455", "Si 0.950 1.372 2.809", "F -2.770 -1.260 -1.463", "O -1.518 -3.519 -1.623", "O 0.206 -3.853 0.451", "O -1.351 0.159 -3.094", "H -1.958 -0.681 -0.301", "H -0.027 -0.093 -2.024", "H 0.748 -2.302 0.893", "H 3.156 2.909 1.075", "H 3.398 0.697 0.164", "H 2.370 2.444 -1.148", "H -1.575 2.798 1.365", "H -0.874 2.613 -0.941", "H 0.262 4.116 0.551", "H 2.211 0.712 3.234", "H -0.199 0.644 3.403", "H 0.951 2.754 3.358", "H -1.016 -3.490 -2.451", "H -0.440 -3.737 -0.296", "H -2.010 -2.648 -1.585", "H -0.303 -4.267 1.164", "H -1.645 1.081 -3.039", "H -1.996 -0.358 -2.531"], "saddle 1": ["O -2.053 1.700 0.218", "Si -0.908 0.497 0.299", "O -1.415 -1.064 0.559", "O 0.600 0.938 0.876", "C -0.488 0.359 -1.557", "Si 0.721 1.695 -2.077", "Si 0.260 -1.311 -1.976", "Si -2.039 0.547 -2.598", "F -1.375 0.665 2.394", "O -0.098 -0.888 4.037", "O 1.730 -2.361 2.526", "O 2.994 -0.412 0.881", "H -2.406 1.915 1.096", "H -1.690 -1.221 1.475", "H 0.573 1.130 1.827", "H 0.668 1.879 -3.555", "H 2.122 1.338 -1.737", "H 0.402 3.008 -1.462", "H 1.223 -1.778 -0.950", "H 1.003 -1.218 -3.265", "H -0.785 -2.352 -2.155", "H -1.807 -0.024 -3.955", "H -2.411 1.973 -2.788", "H -3.197 -0.174 -2.012", "H -0.596 -0.264 3.439", "H 0.352 -0.319 4.680", "H 2.199 -1.715 1.955", "H 1.098 -1.818 3.050", "H 2.150 0.084 0.760", "H 3.171 -0.808 0.015"], "intermediate 1": ["O -0.863 -1.148 -1.518", "Si 0.001 -0.589 -0.166", "O -1.022 0.835 -0.093", "O -0.427 -0.915 1.438", "C 1.640 0.348 -0.473", "Si 1.572 2.051 0.322", "Si 3.109 -0.617 0.198", "Si 1.874 0.564 -2.320", "F 0.865 -2.148 -0.177", "O -3.643 -1.384 -1.140", "O -3.586 0.658 0.806", "O -2.554 -0.571 3.117", "H -0.530 -1.995 -1.851", "H -1.143 1.264 -0.951", "H -0.002 -1.721 1.767", "H 2.947 2.626 0.388", "H 1.070 2.000 1.717", "H 0.762 3.021 -0.456", "H 4.293 0.285 0.296", "H 2.864 -1.130 1.569", "H 3.526 -1.737 -0.682", "H 0.750 1.328 -2.920", "H 1.974 -0.744 -3.016", "H 3.127 1.318 -2.605", "H -2.680 -1.332 -1.324", "H -3.769 -0.710 -0.436", "H -2.656 0.776 0.480", "H -3.445 0.258 1.690", "H -1.756 -0.658 2.538", "H -2.299 0.068 3.800"], "saddle 2": ["O 0.498 0.033 1.409", "Si 1.143 -0.508 0.023", "O 0.118 -1.149 -1.103", "O 2.516 0.211 -0.509", "C -0.018 1.923 -1.004", "Si -1.788 1.719 -0.640", "Si 0.813 3.206 -0.019", "Si 0.392 1.954 -2.777", "F 1.815 -1.937 0.471", "O -1.359 -3.356 -0.296", "O -0.549 -3.975 2.244", "O 0.335 -1.699 3.430", "H 0.448 -0.613 2.171", "H -0.474 -0.519 -1.542", "H 2.449 1.146 -0.751", "H -2.319 0.442 -1.223", "H -2.089 1.672 0.821", "H -2.719 2.766 -1.183", "H 0.575 4.635 -0.421", "H 2.305 3.067 -0.096", "H 0.459 3.161 1.429", "H -0.111 3.123 -3.575", "H -0.150 0.758 -3.496", "H 1.869 1.954 -3.013", "H -2.288 -3.080 -0.297", "H -0.860 -2.569 -0.615", "H -0.831 -3.761 1.318", "H 0.165 -4.623 2.146", "H -0.345 -1.436 4.070", "H 0.001 -2.544 3.028"], "the products' complex": ["O 1.588 -0.760 1.950", "Si 2.041 -1.544 0.583", "O 0.861 -1.987 -0.361", "O 3.247 -0.657 -0.120", "C -0.522 1.286 -0.174", "Si -2.371 1.503 0.044", "Si 0.482 2.407 0.944", "Si 0.021 1.361 -1.967", "F 2.918 -2.828 1.085", "O -1.615 -2.258 0.394", "O 1.058 -2.393 -2.959", "O -0.983 -1.097 2.760", "H 0.653 -0.865 2.264", "H -0.305 0.251 0.148", "H 2.993 0.172 -0.551", "H -2.745 1.401 1.479", "H -2.808 2.832 -0.457", "H -3.109 0.454 -0.706", "H 0.160 3.830 0.652", "H 1.938 2.217 0.724", "H 0.170 2.152 2.372", "H -0.241 2.709 -2.536", "H -0.712 0.360 -2.784", "H 1.477 1.087 -2.081", "H -2.171 -1.772 -0.232", "H -0.666 -2.147 0.061", "H 0.434 -1.772 -3.361", "H 0.991 -2.220 -1.972", "H -1.435 -0.249 2.883", "H -1.352 -1.473 1.918"], "saddle 3": ["O 1.624 1.419 1.624", "Si 0.179 1.207 0.901", "O 0.105 1.336 -0.730", "O -0.884 0.180 1.609", "C 1.445 -1.389 0.154", "Si 1.621 -2.211 1.764", "Si 0.196 -2.107 -0.952", "Si 2.996 -0.873 -0.641", "F -0.524 2.618 1.284", "O -3.378 -0.031 0.335", "O -1.487 3.288 -1.916", "O -3.806 2.638 -0.449", "H 2.330 0.786 1.419", "H 0.263 0.542 -1.267", "H -0.883 2.595 -1.567", "H 2.628 -1.534 2.636", "H 2.005 -3.660 1.777", "H 0.325 -2.180 2.526", "H 0.561 -3.357 -1.697", "H -0.181 -1.141 -2.039", "H -1.072 -2.441 -0.237", "H 3.780 0.044 0.252", "H 2.753 -0.118 -1.907", "H 3.979 -1.943 -1.016", "H -3.227 -0.598 -0.436", "H -2.513 -0.011 0.799", "H -3.653 1.703 -0.192", "H -1.581 3.084 -2.859", "H -3.017 2.879 -0.983", "H -0.583 -0.724 1.808"], "intermediate 2": ["O -1.676 -3.718 -0.839", "Si -2.137 -2.171 -0.916", "O -2.165 -1.350 0.475", "O -1.268 -1.422 -2.078", "C 0.355 2.220 0.412", "Si 1.921 2.680 1.210", "Si 0.402 1.907 -1.370", "Si -1.173 2.926 1.093", "F -3.685 -2.243 -1.365", "O 1.931 -1.730 -0.194", "O 0.117 -0.410 1.352", "O 0.920 -4.193 -0.677", "H -0.698 -3.929 -0.761", "H -1.305 -0.993 0.854", "H -1.204 -0.450 -2.060", "H 3.055 1.818 0.751", "H 2.416 4.083 0.998", "H 1.857 2.538 2.698", "H 1.494 0.962 -1.763", "H 0.578 3.080 -2.291", "H -0.875 1.282 -1.856", "H -1.233 2.796 2.583", "H -2.392 2.243 0.559", "H -1.431 4.386 0.845", "H 1.296 -1.255 0.400", "H 1.961 -1.190 -0.999", "H 0.254 -0.402 2.312", "H 0.205 0.581 1.034", "H 1.156 -4.741 0.087", "H 1.326 -3.303 -0.496"], "saddle 4": ["O -2.065 -3.128 -0.710", "Si -2.766 -2.052 0.272", "O -2.213 -2.006 1.789", "O -2.786 -0.587 -0.450", "C 0.995 1.610 -0.143", "Si 2.705 2.206 0.131", "Si 0.339 1.895 -1.827", "Si -0.153 1.959 1.234", "F -4.296 -2.544 0.418", "O 0.008 -2.241 -2.063", "O 1.318 -1.039 -0.105", "O 0.360 -1.792 2.240", "H -1.284 -2.813 -1.262", "H -1.226 -1.916 1.969", "H -2.521 0.193 0.065", "H 3.651 1.642 -0.878", "H 2.904 3.689 0.068", "H 3.219 1.800 1.474", "H 0.082 3.323 -2.203", "H -0.960 1.196 -2.048", "H 1.281 1.385 -2.869", "H 0.307 1.354 2.519", "H -1.521 1.408 0.983", "H -0.393 3.405 1.546", "H 0.533 -1.755 -1.357", "H -0.262 -1.559 -2.696", "H 2.271 -1.198 -0.186", "H 1.183 0.124 -0.123", "H 0.769 -1.508 1.366", "H 0.521 -1.050 2.844"]}, "run_times": ["search by a learned potential (OrbMol-v2) plus a model of solvation (30 atoms): 851 s on 32 vCPUs (AMD EPYC).", "convergence of saddles, with the descents to their ends, by B3LYP-D4 in C-PCM water, in PySCF, 4 runs (30 atoms): 603 to 1,329 s each on 16 vCPUs (AMD EPYC).", "relaxation of the lowest candidates by B3LYP-D4 in C-PCM water, in PySCF, 4 runs (30 atoms): 391 to 716 s each on 16 vCPUs (AMD EPYC, Intel Xeon).", "vibrations by B3LYP-D4 in C-PCM water, in PySCF, 8 runs (30 atoms): 618 to 945 s each on 32 vCPUs (AMD EPYC, Intel Xeon).", "search by a learned potential (OrbMol-v2) plus a model of solvation, 3 runs (10 to 20 atoms): 22 to 285 s each on 16 vCPUs (AMD EPYC, Intel Xeon).", "relaxation of the lowest candidates by B3LYP-D4 in C-PCM water, in PySCF (20 atoms): 179 s on 8 vCPUs (AMD EPYC).", "vibrations by B3LYP-D4 in C-PCM water, in PySCF (20 atoms): 254 s on 16 vCPUs (AMD EPYC).", "relaxation of the lowest candidates by B3LYP-D4 in C-PCM water, in PySCF, 4 runs (2 to 14 atoms): 12 to 149 s each on 4 vCPUs (AMD EPYC, Intel Xeon).", "vibrations by B3LYP-D4 in C-PCM water, in PySCF, 4 runs (2 to 14 atoms): 7 to 395 s each on 4 vCPUs (AMD EPYC, Intel Xeon).", "search by a learned potential (OrbMol-v2) plus a model of solvation, 2 runs (2 to 8 atoms): 11 to 142 s each on 4 vCPUs (AMD EPYC).", "def2-TZVPD single points in PySCF, in four functionals in SMD water, and in ωB97M-V also in C-PCM and a vacuum, 8 runs (30 atoms): 499 to 749 s each on 8 vCPUs (AMD EPYC, Intel Xeon).", "def2-TZVPD single points in PySCF, in four functionals in SMD water, and in ωB97M-V also in C-PCM and a vacuum, 5 runs (2 to 20 atoms): 11 to 415 s each on 4 vCPUs (AMD EPYC, Intel Xeon)."]}